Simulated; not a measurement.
{"formula": "CaFeOSe", "space_group": "Cmc2_1", "property": "dielectric response", "method": {"name": "r²SCAN finite displacements for the vibrations and the Born charges, by forces and Berry phases, and HSE06 perturbation theory for the electronic permittivity, at 0 K, in its magnetic order", "program": "dft", "known_error": "In our tests of this method on magnetic insulators in which HSE06 gave a value, most of them with a U, the electronic permittivity was typically 5% from the measured one (12 crystals, whose mean errors reached 10%), and the static one typically 7% (15, many measured at room temperature, whose mean errors reached 21%)."}, "notes": ["Perturbation theory here doesn't take r²SCAN with spin, so the electronic permittivity is HSE06's, on the same structure.", "The indices and the reflectance, at normal incidence, hold well below the gap and above the vibrations, and the polarisability is by Clausius and Mossotti's relation. A single permittivity is a mean over directions, and the single index and the reflectance follow from the mean electronic permittivity. The principal indices are listed lowest first, and the birefringence is their spread.", "Tensors have x along a and y in the plane of a and b, and a Born tensor is that of the atom at its site's listed position, with a row for each direction of the field.", "The listed frequencies are harmonic, at Γ and transverse, with each degenerate set given once. Stability away from Γ wasn't calculated.", "The static permittivity is for a cell that keeps its shape, so it leaves out any part from a piezoelectric strain.", "The remaining notes are on the crystal's structure and ground state.", "r²SCAN can choose the wrong magnetic order, or give one to a crystal that really has none.", "r²SCAN puts the magnetic metals Cr, Fe and Co too low in energy beside many of their compounds, so this crystal's energy above the hull may be too high."], "caution": "Some of these results are doubtful; see the notes after them.", "structure": {"cell": {"a": 3.907, "b": 13.053, "c": 5.897}, "sites": [["Ca", "4a", 0, 0.168, 0], ["Fe", "4a", 0, 0.4571, 0.1395], ["O", "4a", 0, 0.4253, 0.4539], ["Se", "4a", 0, 0.1532, 0.4969]], "relaxed_in": "r²SCAN", "starting_structure": "a calculated one from the Open Quantum Materials Database"}, "values": {"static_permittivity": 10.0, "electronic_permittivity": 4.9, "ionic_permittivity": 5.15, "refractive_index": 2.21, "principal_refractive_indices": [2.16, 2.185, 2.296], "birefringence": 0.136, "reflectance_below_the_gap": 0.143, "electronic_polarisability_Å3_per_formula_unit": 10.1, "static_permittivity_tensor": [[10.2, 0, 0], [0, 10.5, 0], [0, 0, 9.46]], "electronic_permittivity_tensor": [[5.27, 0, 0], [0, 4.67, 0], [0, 0, 4.77]], "born_charges_e": [{"site": "Ca", "mean": 2.56, "tensor": [[2.61, 0, 0], [0, 2.6, 0.11], [0, 0.28, 2.48]]}, {"site": "Fe", "mean": 1.71, "tensor": [[1.15, 0, 0], [0, 1.64, -0.34], [0, -0.64, 2.33]]}, {"site": "O", "mean": -2.27, "tensor": [[-1.65, 0, 0], [0, -2.35, -0.39], [0, -0.33, -2.81]]}, {"site": "Se", "mean": -2.0, "tensor": [[-2.11, 0, 0], [0, -1.89, 0.13], [0, 0.01, -2.0]]}], "infrared_active_frequencies_cm-1": [59, 96, 152, 153, 155, 163, 166, 186, 201, 209, 210, 245, 342, 432, 494, 560, 568], "permittivity_that_each_adds": [0.03, 0.1, 0.63, 0.0, 0.96, 0.32, 0.06, 0.12, 0.06, 0.93, 0.14, 0.48, 0.55, 0.14, 0.19, 0.34, 0.09], "other_optical_frequencies_cm-1": [92, 132, 184, 328], "highest_polar_longitudinal_frequency_cm-1": 626}, "ground_state": {"method": "r²SCAN", "program": "dft", "energy_above_hull_meV_per_atom": 45, "magnetic_order": "antiferromagnetic"}, "notes_on_the_results": {"notes": ["Of the 5.15 that the ions add to the mean permittivity, 0.96 comes from the vibration at 155 cm⁻¹ (kinetic energy 55% Ca and 37% Se), 0.93 from that at 209 cm⁻¹ (55% Ca, 31% Se and 12% Fe) and 0.63 from that at 152 cm⁻¹ (38% Ca, 31% Se and 24% Fe). The polar vibrations' mean frequency, weighted by what each adds and taken over inverse squares, is 193 cm⁻¹. That leaves out those under 96 cm⁻¹, which together add only 0.03.", "The lowest optical vibration's kinetic energy is 49% Se, 34% Fe and 12% Ca, and the highest one's 96% O.", "Where the gap without exact exchange is narrow or closed, as it is here, HSE06's electronic permittivity can be far off.", "For comparison, the crystal was relaxed again and calculated wholly in PBEsol, with a U of 3.5 eV on Fe. Its volume there is 0.8% smaller. That gives a mean electronic permittivity of 5.74 and a static one of 11.3, with the lowest vibration at 53 cm⁻¹. That relaxation, and any run in PBEsol with phonons or Berry phases, count in this record's times, but not in its values.", "The remaining notes are on the crystal's structure and ground state.", "Without a U, the gap in r²SCAN of a compound with moments on an open d shell can be several times too narrow."]}, "run_times": {"this_property": ["r²SCAN finite-difference Γ-point phonons with their ground state (8 atoms, 160 k-points, spin-polarised): 13 min on 16 vCPUs (AMD EPYC).", "r²SCAN single point with Berry-phase polarisation, 17 runs (8 atoms, 700 k-points, spin-polarised): 78 s to 3.1 min each on 16 vCPUs (AMD EPYC), summing to 34 min.", "HSE06 single point (8 atoms, 48 k-points, spin-polarised): 39 s on 16 vCPUs (AMD EPYC).", "HSE06 DFPT permittivity and Born charges with their ground state (8 atoms, 48 k-points, 192-point k-mesh for the field's response in a reduced basis, 320-point k-mesh for the sum of the electric susceptibility, 12-point k-mesh for the exact exchange in that response, spin-polarised): 57 min on 32 vCPUs (Intel Xeon).", "PBEsol+U single point, 5 runs (8 atoms, spin-polarised): from 10 s (48 k-points, light settings) to 42 s (320 k-points) on 4 vCPUs (AMD EPYC), summing to 89 s.", "PBEsol+U search for the lowest filling of the orbitals, 2 runs (8 atoms, 36 k-points, spin-polarised, light settings): 10 to 29 s each on 4 vCPUs (AMD EPYC).", "PBEsol+U relaxation (8 atoms, 72 k-points, spin-polarised, 5 steps): 25 s on 4 vCPUs (AMD EPYC).", "PBEsol+U single point with band energies (8 atoms, 320 k-points, bands at 112 k-points, spin-polarised): 23 s on 16 vCPUs (AMD EPYC).", "PBEsol+U single point with band energies (8 atoms, 320 k-points, bands at 5 k-points, spin-polarised): 35 s on 4 vCPUs (AMD EPYC).", "PBEsol+U DFPT Γ-point phonons, permittivity and Born charges with their ground state (8 atoms, 120 k-points, 480-point k-mesh for the field's response in a reduced basis, 672-point k-mesh for the sum of the electric susceptibility, spin-polarised): 6.4 min on 16 vCPUs (AMD EPYC).", "Together these used 45 vCPU-hours."]}}